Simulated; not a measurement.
{"formula": "YRhPt2Si2", "space_group": "P-3m1", "property": "optical response and colour of a metal", "method": {"name": "r²SCAN", "program": "dft", "known_error": "In our tests on 21 metals, its reflectance near 633 nm missed the measured one by 4 percentage points in the median, but by 19 to 28 in copper, TiN and AuAl₂, and in an earlier test by 38 in VN."}, "notes": ["The spectrum is that of independent particles, without local fields or spin–orbit coupling. The free electrons' damping isn't calculated, but taken as 0.1 eV. The transitions between bands are smeared by 0.1 eV, and their lifetimes, which would smooth peaks and dips, are left out.", "A reflectance is a flat surface's at normal incidence, and the colour is that of its mirror reflection in daylight. They and ε are means over polarisations. The film is free-standing and has that mean ε, and the sunlight is AM1.5G. The sphere is far smaller than the wavelength, and a value for a range is a mean over photon energy.", "The lowest plasmon is taken as the first energy at which ε₁ rises through zero with an ε₂ under 2, or under 5 if that zero is sharp. The strongest peak of energy loss can lie far higher. Over 8 eV ε₁ often grazes zero, so the plasmon can be many eV wide, and another zero could have counted. Its energy hasn't been tested against measurement."], "values": {"unscreened_plasma_energy_of_free_electrons_eV": 5.19, "least_unscreened_plasma_energy_over_polarisations_eV": 2.18, "polarisation_of_plasmon_and_onset": "across c", "lowest_plasmon_eV": 18.11, "interband_onset_eV": null, "reflectance_percent": {"450 nm": 45, "550 nm": 55, "633 nm": 60, "650 nm": 61}, "permittivity_at_633_nm": {"ε1": -6.2, "ε2": 17}, "interband_ε2": {"0.5 eV": 32, "0.75 eV": 14, "1 eV": 16, "1.25 eV": 21, "1.5 eV": 28, "2 eV": 15, "3 eV": 11, "5 eV": 8.1}, "plasmonic_quality_−ε1/ε2_at_633_nm": 0.37, "colour_CIELAB": {"L*": 79, "a*": 3, "b*": 10, "C*": 10}, "sunlight_absorbed_by_an_opaque_piece_percent": 42, "daylight_through_a_10_nm_film_percent": 35, "width_of_hyperbolic_range_eV": 0.12, "absorption_of_a_small_sphere_in_water_um2_per_um3": {"400 to 700 nm": 20, "700 to 1350 nm": 4.9}, "mean_interband_ε2_from_800_to_2500_nm": 20}, "structure": {"cell": {"a": 4.131, "c": 6.75}, "sites": [["Y", "1a", 0, 0, 0], ["Rh", "1b", 0, 0, 0.5], ["Pt", "2d", "1/3", "2/3", 0.2868], ["Si", "2d", "1/3", "2/3", 0.6721]], "relaxed_in": "r²SCAN", "starting_structure": "a calculated one from the Alexandria database"}, "ground_state": {"method": "r²SCAN", "program": "dft", "energy_above_hull_meV_per_atom": 57, "magnetic_order": "none"}, "notes_on_the_results": {"notes": ["The free electrons' plasma energy is 5.19 eV (6.2 across c and 2.2 along c). The plasmon is given for light polarised across c, where the crystal conducts best. That polarisation's ε₁ first rises through zero at 1.25 eV, but with an ε₂ of 24 that is too damped to count as a plasmon. The lowest zero that is sharp, or has little loss, is the plasmon at 18.11 eV.", "Up to 8 eV, the mean ε₂ of the transitions between bands has local peaks of 28 at 1.5 eV and 13 at 2.8 eV. For light polarised across c, the ε₂ of the transitions between bands is already over 1 at 0.3 eV, the lowest energy that is looked at, so no onset is given. A clear window, in which it stays under 1 just above the plasmon, is looked for only where the plasmon lies under 5 eV.", "At 633 nm, by axis, ε is −12 + 17i across c and 5.0 + 16i along c. Depending on the polarisation, it reflects 67% across c and 46% along c, a contrast of 22 points by the unrounded values.", "The absorption of a small sphere of it in water has no strong, clear peak between 0.5 and 5 eV, but rises to 45 μm² per μm³ by 5 eV. The sphere's plasmon needs ε₁ near −3.5 and a small ε₂.", "From 0.70 eV to 0.82 eV the crystal is hyperbolic: ε₁ is negative for one polarisation and positive for another, and in both larger in size than ε₂. The loss matters least at 0.76 eV, where ε is −51 + 22i across c and 19 + 16i along c. Its lower end is set by the positive ε₁, and just beyond it ε is 14 + 14i along c. Its upper end is set by the positive ε₁, and just beyond it ε is 20 + 20i along c."]}, "run_times": {"this_property": ["r²SCAN single point with independent-particle optics (6 atoms, 756 k-points, 88 bands, k·p interpolation between the k-points): 45 s on 4 vCPUs (AMD EPYC)."]}}